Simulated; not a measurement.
{"material": "amorphous SiO₂/largely crystalline HfO₂ with an oxide layer of 75% Mg and 25% W", "family": "dipole layers between amorphous silica and largely crystalline hafnia", "design": {"dopant": "Mg", "codopant": "W", "share": 25}, "added_cations_1e14_per_cm2": {"Mg": 5.44, "W": 1.81}, "method": "Learned potentials made this structure. NEP89 quenched the two films, and PET-MAD relaxed them, and then, with every mass set to 25 u, melted the middle of the stack at 5000 K, held it at 3200 K for 4.5 ps, cooled it to 1400 K in 9 ps and then to 100 K, and relaxed it. r²SCAN at 500 eV (PAW, Γ point, dipole correction) then relaxed it for up to 12 steps, towards 0.12 eV/Å. Atoms tagged 0 stayed where the potentials put them, and those tagged 2 moved as one body. The undoped stacks' and crystalline oxides' values were calculated beforehand in the DFT code, with the same PAW files. A threshold shift is the vacuum step of a blank, which is the same stack with a layer of HfO₂, less this stack's.", "check_against_measurements": "This method missed its check: for six elements, differences between mean shifts were 0.32 V off, where 0.25 was allowed and predicting no change gives 0.44. That supports a large change's direction, and not its size. The other quantities are unchecked. No measured shift was compared for W.", "limits": "There is no silicon channel, gate metal or fixed charge, and the layer was put at the interface by hand. The potentials have no explicit long-range electrostatics. PET-MAD's energies favour large dipoles more than r²SCAN's do, so it probably exaggerates differences between layers. The slab's free faces can set its gap. The melt's height is fixed by an assumed volume for each oxide, which the added thickness mostly repeats.", "note": "This is one small glass. Its step scatters from glass to glass by 0.6 to 1.2 V, depending on the layer, so only the mean of many is a prediction. A state's shares are as the DFT code divides it among the atoms, and another division would give other shares.", "zero_of_the_shifts": "The blank only adds HfO₂ to HfO₂, which should shift nothing, yet its vacuum step lies 0.26 ± 0.05 V from that of the stack with no layer, for an unknown cause. So the zero of these shifts is unsure by about that much, and those from the blank were mostly more negative than the measured ones. This layer's mean shift is negative from the blank and positive from the stack with no layer, so the calculation doesn't show which way it moves a threshold.", "threshold_shift_of_all_cells_V": {"mean": -0.252, "standard_error": 0.067, "cells": 127, "mean_from_the_stack_with_no_layer": 0.016}, "r2SCAN": {"vacuum_step_hafnia_less_silica_eV": -1.429, "slab_gap_eV": 3.675, "highest_filled_state_shares": {"Si": 0.04, "O": 0.94, "Hf": 0.0, "Mg": 0.02, "W": 0.0}, "lowest_empty_state_shares": {"Si": 0.01, "O": 0.39, "Hf": 0.05, "Mg": 0.01, "W": 0.54}, "threshold_shift_V": -0.592, "largest_force_left_eV_per_angstrom": 0.038, "dopants": {"Mg": {"effective_coordination_number": 4.39, "oxygen_bond_angstrom": 2.041, "share_of_its_oxygens_on_Si": 0.38, "share_of_its_oxygens_on_Hf": 0.67}, "W": {"effective_coordination_number": 4.32, "oxygen_bond_angstrom": 1.807, "share_of_its_oxygens_on_Si": 0.22, "share_of_its_oxygens_on_Hf": 0.44}}, "Si_O_Si_bridges": 42, "oxygens_on_one_Si": 12, "O_O_bonds": 0}, "structure_from_the_learned_potentials": {"cell_angstrom": [10.5, 10.5, 29.0], "elements": "Si O O Si O O Si O O O O O O O O O O O Si Si O Si O O O O Si Si O O Si O O Si Si O Si O Si Si O O O O Si Si O O O O O O O Si Si O O O Si Si Si O O Si O O O Si O O O Si O Hf Hf O Hf O O O Hf O O Hf O O O O O O Hf Hf Hf O O O O Hf O Hf Hf O O Hf Hf O O Hf O Hf Hf O Hf O Hf O Hf O O O O O Hf O O Hf O O O Hf O O O O O O O O O O O Hf O Hf O O Mg O O O Mg O O O Mg Mg W Mg O O O W O Mg", "tags": "11011001011100100110111101100100010001010000011110010010001101101000101011122212211221222112121122221112122112222112111122112212112121122122111211111111111111111111", "positions_angstrom": [[5.98, 8.185, 11.908], [3.458, 6.547, 10.046], [6.627, 9.704, 5.594], [9.563, 1.977, 12.292], [9.555, 5.891, 11.747], [6.718, 4.893, 7.788], [4.509, 2.993, 8.501], [5.888, 2.927, 9.348], [7.6, 8.615, 7.886], [8.023, 1.804, 12.569], [6.929, 6.728, 12.061], [6.203, 9.12, 13.184], [5.556, 5.339, 5.451], [1.045, 4.351, 6.112], [6.536, 8.82, 10.48], [8.348, 3.036, 8.451], [1.243, 9.675, 5.725], [7.538, 4.604, 10.45], [6.286, 5.563, 16.373], [0.204, 8.68, 6.501], [4.415, 7.79, 11.958], [9.966, 10.196, 14.185], [10.399, 0.747, 12.993], [4.336, 5.282, 12.457], [4.457, 6.346, 7.57], [5.774, 4.155, 15.678], [3.532, 6.415, 11.693], [7.862, 9.688, 6.671], [9.864, 2.401, 6.414], [0.976, 4.533, 10.571], [4.021, 10.445, 8.611], [7.293, 3.114, 6.003], [2.915, 6.08, 5.478], [0.876, 2.968, 10.087], [3.371, 5.82, 8.633], [4.822, 3.277, 6.922], [7.117, 3.914, 9.032], [9.138, 9.272, 10.033], [1.555, 5.878, 6.367], [8.066, 6.018, 11.042], [3.652, 4.265, 9.05], [3.831, 10.454, 5.49], [1.917, 5.953, 7.948], [3.85, 1.557, 8.7], [6.113, 4.17, 6.449], [2.408, 0.329, 10.925], [8.136, 6.919, 9.715], [1.906, 6.421, 12.102], [2.876, 0.406, 12.497], [1.891, 1.73, 6.343], [5.171, 9.845, 7.629], [2.024, 1.884, 10.561], [8.015, 0.734, 7.159], [0.844, 2.901, 6.848], [0.632, 6.026, 11.151], [9.223, 9.119, 5.993], [2.683, 10.059, 7.775], [0.941, 3.118, 8.461], [0.192, 8.832, 9.721], [7.811, 8.485, 9.498], [2.395, 0.167, 6.288], [10.198, 6.005, 14.578], [8.506, 9.625, 13.962], [8.362, 2.306, 6.98], [1.164, 9.848, 10.537], [4.749, 7.971, 5.571], [0.517, 7.113, 6.11], [4.431, 6.442, 5.956], [0.475, 7.285, 10.128], [0.293, 8.938, 8.108], [10.035, 2.309, 10.761], [5.069, 9.499, 6.03], [8.026, 8.842, 16.774], [6.406, 2.257, 19.393], [1.554, 8.706, 16.03], [3.647, 9.128, 21.73], [4.764, 7.38, 22.019], [6.129, 0.377, 23.491], [2.191, 7.6, 19.421], [3.645, 5.633, 21.73], [4.762, 0.379, 22.016], [2.264, 0.34, 19.758], [7.751, 4.679, 13.909], [7.428, 9.122, 23.119], [3.647, 2.131, 21.728], [2.743, 7.264, 16.511], [8.897, 5.626, 21.73], [6.173, 2.123, 21.532], [8.572, 0.373, 23.541], [5.046, 3.803, 19.916], [3.747, 7.093, 18.208], [2.179, 9.127, 23.123], [0.97, 5.816, 19.439], [3.323, 3.88, 23.542], [9.748, 3.571, 15.894], [1.969, 10.045, 17.462], [8.572, 3.871, 23.54], [4.761, 3.881, 22.016], [8.576, 7.374, 23.547], [7.424, 2.122, 23.117], [5.745, 2.137, 15.99], [9.977, 0.523, 15.661], [2.284, 2.34, 18.065], [2.176, 2.129, 23.118], [0.976, 9.218, 19.328], [0.88, 3.879, 23.492], [8.898, 9.122, 21.73], [8.903, 7.338, 17.902], [10.146, 7.452, 19.834], [10.016, 7.374, 22.022], [10.012, 3.874, 22.017], [0.927, 9.118, 21.539], [7.427, 5.623, 23.119], [7.357, 0.223, 18.829], [6.142, 9.1, 19.416], [3.328, 7.381, 23.549], [8.358, 0.422, 17.018], [7.815, 5.529, 17.036], [7.004, 0.63, 15.57], [10.192, 0.258, 19.879], [6.175, 9.12, 21.535], [6.135, 7.374, 23.493], [0.864, 1.893, 19.444], [9.975, 1.973, 17.9], [6.13, 3.877, 23.491], [2.176, 5.629, 23.122], [4.612, 9.118, 18.052], [0.923, 2.123, 21.534], [10.208, 3.353, 13.097], [9.009, 3.849, 17.977], [6.174, 5.624, 21.534], [7.456, 2.403, 17.349], [0.924, 5.623, 21.537], [0.024, 3.843, 19.75], [7.651, 3.914, 19.432], [3.322, 0.38, 23.541], [8.896, 2.122, 21.727], [3.105, 9.572, 14.843], [0.885, 7.374, 23.498], [0.881, 0.379, 23.492], [5.021, 0.468, 19.874], [3.633, 0.523, 18.218], [10.123, 5.618, 17.945], [10.012, 0.373, 22.017], [7.431, 7.515, 19.185], [0.528, 9.004, 14.37], [7.192, 8.474, 14.895], [0.066, 8.486, 17.534], [4.972, 7.348, 19.916], [2.688, 5.288, 18.606], [7.022, 0.419, 13.443], [4.986, 2.241, 17.935], [3.719, 10.13, 10.172], [4.076, 0.971, 16.174], [3.743, 3.719, 18.451], [5.913, 5.463, 13.544], [3.368, 0.736, 14.285], [0.684, 2.003, 16.246], [6.246, 6.689, 15.205], [5.052, 1.51, 13.988], [2.05, 1.808, 14.792], [9.451, 4.478, 14.326], [5.316, 5.779, 17.694], [6.316, 5.632, 19.577]]}, "structure_after_r2SCAN": {"cell_angstrom": [10.5, 10.5, 29.0], "elements": "Si O O Si O O Si O O O O O O O O O O O Si Si O Si O O O O Si Si O O Si O O Si Si O Si O Si Si O O O O Si Si O O O O O O O Si Si O O O Si Si Si O O Si O O O Si O O O Si O Hf Hf O Hf O O O Hf O O Hf O O O O O O Hf Hf Hf O O O O Hf O Hf Hf O O Hf Hf O O Hf O Hf Hf O Hf O Hf O Hf O O O O O Hf O O Hf O O O Hf O O O O O O O O O O O Hf O Hf O O Mg O O O Mg O O O Mg Mg W Mg O O O W O Mg", "tags": "11011001011100100110111101100100010001010000011110010010001101101000101011122212211221222112121122221112122112222112111122112212112121122122111211111111111111111111", "positions_angstrom": [[5.954, 8.161, 11.851], [3.436, 6.568, 10.028], [6.627, 9.704, 5.594], [9.611, 1.978, 12.186], [9.568, 5.855, 11.741], [6.718, 4.893, 7.788], [4.509, 2.993, 8.501], [5.887, 2.929, 9.348], [7.6, 8.615, 7.886], [8.078, 1.863, 12.527], [6.932, 6.735, 12.01], [6.145, 9.152, 13.083], [5.556, 5.339, 5.451], [1.045, 4.351, 6.112], [6.504, 8.786, 10.421], [8.348, 3.036, 8.451], [1.243, 9.675, 5.725], [7.536, 4.602, 10.448], [6.314, 5.51, 16.114], [0.204, 8.68, 6.501], [4.406, 7.74, 11.949], [9.991, 10.101, 13.928], [10.435, 0.704, 12.792], [4.338, 5.204, 12.347], [4.457, 6.346, 7.57], [5.834, 4.121, 15.351], [3.526, 6.375, 11.662], [7.862, 9.688, 6.671], [9.864, 2.401, 6.414], [0.992, 4.531, 10.552], [4.021, 10.445, 8.611], [7.293, 3.114, 6.003], [2.915, 6.08, 5.478], [0.884, 2.971, 10.063], [3.371, 5.82, 8.633], [4.822, 3.277, 6.922], [7.117, 3.914, 9.032], [9.124, 9.258, 10.036], [1.555, 5.878, 6.367], [8.08, 6.013, 11.024], [3.652, 4.265, 9.05], [3.831, 10.454, 5.49], [1.917, 5.953, 7.948], [3.85, 1.557, 8.7], [6.113, 4.17, 6.449], [2.388, 0.319, 10.848], [8.172, 6.905, 9.696], [1.911, 6.388, 12.095], [2.877, 0.359, 12.387], [1.891, 1.73, 6.343], [5.171, 9.845, 7.629], [2.022, 1.882, 10.528], [8.015, 0.734, 7.159], [0.844, 2.901, 6.848], [0.647, 6.017, 11.132], [9.223, 9.119, 5.993], [2.683, 10.059, 7.775], [0.941, 3.118, 8.461], [0.174, 8.819, 9.711], [7.81, 8.465, 9.485], [2.395, 0.167, 6.288], [10.327, 6.002, 14.46], [8.527, 9.539, 13.689], [8.362, 2.306, 6.98], [1.15, 9.846, 10.484], [4.749, 7.971, 5.571], [0.517, 7.113, 6.11], [4.431, 6.442, 5.956], [0.47, 7.28, 10.127], [0.293, 8.938, 8.108], [10.015, 2.307, 10.644], [5.069, 9.499, 6.03], [8.03, 8.802, 16.567], [6.427, 2.195, 19.091], [1.584, 8.584, 15.714], [3.645, 9.05, 21.399], [4.763, 7.302, 21.687], [6.128, 0.299, 23.16], [2.201, 7.514, 19.101], [3.644, 5.555, 21.399], [4.76, 0.301, 21.685], [2.275, 0.26, 19.454], [7.848, 4.728, 13.701], [7.426, 9.044, 22.788], [3.645, 2.053, 21.397], [2.772, 7.143, 16.191], [8.896, 5.548, 21.399], [6.172, 2.045, 21.201], [8.57, 0.295, 23.21], [5.04, 3.729, 19.601], [3.757, 7.014, 17.892], [2.178, 9.049, 22.792], [0.996, 5.739, 19.12], [3.321, 3.803, 23.211], [9.763, 3.53, 15.633], [2.019, 9.909, 17.178], [8.57, 3.793, 23.209], [4.76, 3.804, 21.685], [8.575, 7.297, 23.216], [7.423, 2.044, 22.786], [5.828, 2.083, 15.707], [10.017, 0.413, 15.408], [2.318, 2.247, 17.753], [2.175, 2.051, 22.787], [1.0, 9.138, 18.991], [0.879, 3.801, 23.161], [8.897, 9.044, 21.398], [8.933, 7.258, 17.629], [10.152, 7.375, 19.503], [10.014, 7.296, 21.691], [10.01, 3.796, 21.686], [0.926, 9.04, 21.208], [7.425, 5.545, 22.788], [7.365, 0.196, 18.569], [6.17, 9.02, 19.087], [3.327, 7.303, 23.218], [8.415, 0.371, 16.782], [7.831, 5.465, 16.784], [7.055, 0.54, 15.333], [10.203, 0.173, 19.53], [6.174, 9.043, 21.204], [6.133, 7.297, 23.161], [0.891, 1.806, 19.125], [9.998, 1.892, 17.595], [6.129, 3.799, 23.159], [2.175, 5.552, 22.791], [4.656, 9.022, 17.727], [0.922, 2.045, 21.203], [10.345, 3.322, 12.946], [9.042, 3.784, 17.698], [6.173, 5.546, 21.203], [7.508, 2.353, 17.045], [0.923, 5.545, 21.205], [0.034, 3.764, 19.423], [7.667, 3.844, 19.141], [3.321, 0.302, 23.21], [8.894, 2.044, 21.395], [3.136, 9.496, 14.634], [0.884, 7.296, 23.166], [0.879, 0.301, 23.161], [5.02, 0.383, 19.551], [3.66, 0.433, 17.927], [10.159, 5.546, 17.628], [10.011, 0.295, 21.686], [7.446, 7.429, 18.902], [0.558, 8.912, 14.056], [7.163, 8.497, 14.725], [0.086, 8.399, 17.207], [4.981, 7.278, 19.594], [2.702, 5.205, 18.301], [7.062, 0.399, 13.234], [5.031, 2.195, 17.625], [3.719, 10.101, 10.151], [4.202, 0.84, 15.933], [3.765, 3.652, 18.11], [5.924, 5.356, 13.411], [3.437, 0.675, 14.123], [0.694, 1.944, 15.944], [6.259, 6.678, 15.001], [5.101, 1.489, 13.754], [2.136, 1.761, 14.63], [9.545, 4.51, 14.099], [5.316, 5.666, 17.412], [6.325, 5.553, 19.264]]}, "run_times": ["melt and quench of 2 cells with the learned potential PET-MAD, 64 runs (164 atoms): 1,999 to 5,488 s each on 4 vCPUs (AMD EPYC, Intel Xeon).", "r²SCAN relaxation, 128 runs (164 atoms): 104 to 896 s each on 16 vCPUs (AMD EPYC, Intel Xeon).", "HSE06 single point, 4 runs (164 atoms): 408 to 715 s each on 16 vCPUs (AMD EPYC, Intel Xeon)."]}